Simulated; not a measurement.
{"formula": "NaGa(NH2)4", "space_group": "P2_1/c", "property": "electronic permittivity and Born charges", "method": {"name": "HSE06 perturbation theory, with the ions held, on the structure from r²SCAN+rVV10", "program": "dft", "known_error": "In our tests of HSE06 on 19 crystals without moments, the electronic permittivity was typically 2% from the measured one, and at worst 35% too low, but no tested crystal was molecular or hydrogen-bonded."}, "notes": ["The indices and the reflectance, at normal incidence, hold well below the gap and above the vibrations, and the polarisability is by Clausius and Mossotti's relation. A single permittivity is a mean over directions, and the single index and the reflectance follow from the mean electronic permittivity. The principal indices are listed lowest first, and the birefringence is their spread.", "Tensors have x along a and y in the plane of a and b, and a Born tensor is that of the atom at its site's listed position, with a row for each direction of the field. An element's sites are numbered in the structure's order.", "The structure's stability wasn't tested in HSE06.", "The remaining notes are on the crystal's structure and ground state.", "The gap in r²SCAN+rVV10 is typically 20 to 30% too narrow, by our tests."], "caution": "Some of these results are doubtful; see the notes after them.", "structure": {"cell": {"a": 7.211, "b": 5.69, "c": 13.078, "beta": 94.91}, "sites": [["Na", "4e", 0.1888, 0.3241, 0.1725], ["Ga", "4e", 0.2776, 0.6597, 0.3568], ["N", "4e", 0.0834, 0.7581, 0.4402], ["N", "4e", 0.2294, 0.7456, 0.2154], ["N", "4e", 0.2508, 0.177, 0.8555], ["N", "4e", 0.5266, 0.7521, 0.403], ["H", "4e", 0.1117, 0.5757, 0.9657], ["H", "4e", 0.0967, 0.6602, 0.5056], ["H", "4e", 0.191, 0.2366, 0.918], ["H", "4e", 0.0984, 0.6931, 0.6962], ["H", "4e", 0.3181, 0.8692, 0.1918], ["H", "4e", 0.3718, 0.2681, 0.8535], ["H", "4e", 0.53, 0.5729, 0.92], ["H", "4e", 0.4361, 0.1734, 0.0283]], "relaxed_in": "r²SCAN+rVV10", "starting_structure": "a calculated one from the Materials Project"}, "values": {"electronic_permittivity": 2.46, "refractive_index": 1.57, "principal_refractive_indices": [1.554, 1.573, 1.581], "birefringence": 0.028, "reflectance_below_the_gap": 0.049, "electronic_polarisability_Å3_per_formula_unit": 10.5, "electronic_permittivity_tensor": [[2.5, 0, 0], [0, 2.41, 0], [0, 0, 2.47]], "born_charges_e": [{"site": "Na", "mean": 1.02, "tensor": [[1.03, 0.01, -0.01], [0, 1.02, 0.06], [0.03, 0.04, 1.01]]}, {"site": "Ga", "mean": 2.25, "tensor": [[2.21, 0.06, -0.07], [0.03, 2.29, -0.12], [-0.03, -0.11, 2.26]]}, {"site": "N1", "mean": -1.21, "tensor": [[-1.57, 0.12, 0.3], [0.2, -0.99, -0.06], [0.33, -0.04, -1.08]]}, {"site": "N2", "mean": -1.16, "tensor": [[-0.94, 0, 0], [0.02, -1.0, -0.02], [-0.04, -0.05, -1.53]]}, {"site": "N3", "mean": -1.18, "tensor": [[-1.01, 0.11, -0.11], [0.17, -1.46, 0.12], [-0.16, 0.14, -1.06]]}, {"site": "N4", "mean": -1.19, "tensor": [[-1.61, -0.08, -0.08], [-0.12, -0.95, 0.03], [-0.07, 0, -1.01]]}, {"site": "H1", "mean": 0.2, "tensor": [[0.3, 0.11, -0.04], [0.11, 0.11, 0.14], [-0.05, 0.07, 0.18]]}, {"site": "H2", "mean": 0.18, "tensor": [[0.29, 0.07, 0.01], [0.05, 0.18, 0.09], [-0.02, 0.05, 0.06]]}, {"site": "H3", "mean": 0.2, "tensor": [[0.31, -0.01, 0.07], [-0.03, 0.17, -0.11], [0.07, -0.13, 0.13]]}, {"site": "H4", "mean": 0.19, "tensor": [[0.22, -0.11, 0], [-0.05, 0.14, -0.09], [0.05, -0.11, 0.21]]}, {"site": "H5", "mean": 0.18, "tensor": [[0.18, -0.06, -0.03], [-0.03, 0.12, 0.1], [-0.05, 0.08, 0.22]]}, {"site": "H6", "mean": 0.16, "tensor": [[0.06, -0.12, -0.03], [-0.12, 0.15, -0.08], [-0.02, -0.05, 0.26]]}, {"site": "H7", "mean": 0.16, "tensor": [[0.25, 0, -0.05], [0.02, 0.02, 0.13], [-0.06, 0.08, 0.21]]}, {"site": "H8", "mean": 0.2, "tensor": [[0.27, 0.04, 0.05], [0.02, 0.19, -0.04], [0.02, 0.01, 0.15]]}]}, "ground_state": {"method": "r²SCAN+rVV10", "program": "dft", "energy_above_hull_meV_per_atom": 1, "magnetic_order": "none"}, "notes_on_the_results": {"notes": ["Those differ slightly, which adds to the error of any difference between the runs, and can by itself fail a check.", "The field's k-mesh was a little too coarse. So HSE06's response is corrected by two thirds of the change that r²SCAN shows from that mesh to a converged one, since HSE06's electronic permittivity changed by about that share in our tests. Uncorrected, the mean electronic permittivity is 2.45.", "Light that passes straight through the layers has indices of 1.554 and 1.581, which differ by 0.027.", "The remaining notes are on the crystal's structure and ground state.", "The crystal's relaxation moved far from the starting structure."]}, "run_times": {"this_property": ["HSE06 single point (56 atoms, 6 k-points): 33 s on 16 vCPUs (Intel Xeon).", "HSE06 DFPT permittivity and Born charges with their ground state (56 atoms, 6 k-points): 20 min on 16 vCPUs (Intel Xeon).", "r²SCAN DFPT permittivity and Born charges with their ground state (56 atoms, 6 k-points): 83 s on 16 vCPUs (Intel Xeon).", "r²SCAN DFPT permittivity and Born charges with their ground state (56 atoms, 24 k-points, further k-points of its own for the field's response): 36 s on 16 vCPUs (Intel Xeon).", "Together these used 6.1 vCPU-hours."]}}